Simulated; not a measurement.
{"material": "anatase TiO₂ with 1 Zr for Ti in 8 formula units, as a (101) film at −2% biaxial strain", "wanted": "its permittivity, soft modes and gap, as a capacitor's dielectric", "series": ["anatase TiO₂ with 1 Zr for Ti in 8 formula units, as a (hkl) film at −2% biaxial strain: the film's plane changes", "anatase TiO₂ with 1 Zr for Ti in 8 formula units, as a (101) film under biaxial strain: the strain changes", "anatase TiO₂ with 1 M for Ti in 8 formula units, as a (101) film at −2% biaxial strain: M changes"], "method": "Plane-wave PAW DFT in VASP 6.6.1 (a patched build, r10), at 0 K and without spin, in a neutral periodic cell, Ti₇ZrO₁₆. It has a cutoff of 600 eV, mostly the GW potentials, a correction for Pulay stress, and 8 k-points, moved a quarter of a step off Γ. The learned potential PET-MAD searched for distortions from 33 shaken starts, and PBEsol relaxed its lowest minimum. Each functional relaxed the atoms and the lattice itself, and went on downhill wherever a vibration at Γ was unstable, alone or with a strain, whose stiffness was taken from the learned potential. So only distortions with this cell's period were tried. The film is a bulk cell with no surfaces, which can stretch and shear out of its plane. Its strain is counted from the stress-free cell's lattice in the same functional, with the shear that its dopants' order gives it, and is positive in tension. Force constants are by central differences: along all 69 directions in PBEsol, and along the soft and polar ones (16 in r²SCAN+rVV10 and 16 in the LDA) in the others, with PBEsol's between the rest. Optical permittivities and Born charges are by perturbation theory, which VASP doesn't have for meta-GGAs. So each permittivity that is labelled r²SCAN+rVV10 has that functional's structure and forces, but PBEsol's optical part and Born charges on that structure. For fields of 1 MV/cm, the atoms are relaxed at fixed strain under the field's forces on their zero-field Born charges, with the symmetry that the field leaves. Gaps are on a finer mesh through Γ. A hybrid's is for the r²SCAN+rVV10 structure, as PBEsol's gap there plus the hybrid's change from it on a coarse mesh. The dielectric-dependent hybrid is PBE0 with its share of exact exchange set to 1 over PBEsol's mean optical permittivity there.", "definitions": "Permittivities are relative and at fixed strain, for one domain with classical ions at 0 K, and have no part from moving walls, hopping defects or carriers. a, b and c are the conventional axes of the ideal anatase structure, as this cell deforms them. Where it shears them, values along a, b and c are along the three perpendicular directions that lie nearest to them. A mean is a third of the trace. A numerical range is for every force constant being 0.1 eV/Å² stiffer or softer, and a permittivity is given as over a value where a direction that carries a dipole is too flat to resolve. The permittivity between two fields is the change in electric displacement over the change in field, each applied to the relaxed cell. An axis's soft mode is the lowest transverse vibration that gives at least a tenth of the ions' permittivity along it, or else the one that gives most. Where several give about a tenth, a slight change in the forces can change which that is. Even with no strain, a film's plane can split equal vibrations, and so their share. A negative frequency is an imaginary one. A polar distortion is one that allows a polarisation which the ions on their ideal sites wouldn't, and may be only a dopant's off-centring. Shifts are from the nearest ideal sites, less the anions' mean shift. Their polarisation has no part from the electrons, and includes that of the atoms that move around a dopant or vacancy, which isn't ferroelectricity. Space groups hold within 0.012 Å, and coordinations are Hoppe's effective ones. A cell's framework is the bonds of the cations on Ti's sites, up to 1.3 times each one's mean length. The cell counts as its phase while it keeps most of the ideal framework's bonds, gains few others, and keeps roughly its shape, so it may be tilted, distorted, or rebuilt around a dopant.", "known_errors": ["Against measurements, where the first method is judged by marks that were set beforehand. In these checks alone, a cell with any polar distortion counts as having a 1/ε of 0, since none of the measured crystals is ferroelectric.", "1/ε of rutile, anatase, SnO₂ and GeO₂ at room temperature, in r²SCAN+rVV10, PBEsol and the LDA: 7 values are off by a mean 27%, 31% and 21%, or with signs −23%, −31% and −19% (mark 20%). That misses.", "1/ε of rutile, titanates and BaZrO₃ under 50 K, in r²SCAN+rVV10, PBEsol and the LDA: 6 values are off by a mean 32%, 49% and 31%, or with signs −27%, −49% and −2.7% (mark 20%). That misses.", "1/ε between undoped oxides or their axes, in r²SCAN+rVV10, PBEsol and the LDA: 20 changes are off by 23%, 24% and 26% of their mean size (mark 50%); the sign is right in 20, 20 and 20 of 20 (mark 80%). That passes. Scored again afterwards, with each polar cell's own permittivity: 20 changes are off by 24%, 26% and 26% of their mean size; the sign is right in 20, 19 and 20 of 20.", "1/ε with doping or alloying, in rutile, perovskites and MgO, where Al in rutile has only a sign, in r²SCAN+rVV10, PBEsol and the LDA: 7 changes are off by 132%, 122% and 136% of their mean size (mark 50%); the sign is right in 8, 5 and 7 of 10 (mark 80%). That misses. Scored again afterwards, with each polar cell's own permittivity: 7 changes are off by 62%, 72% and 63% of their mean size; the sign is right in 8, 6 and 7 of 10.", "Anatase's soft mode under strain, with no measurement on strained rutile, in r²SCAN+rVV10, PBEsol and the LDA: 3 changes are off by 113%, 121% and 62% of their mean size (mark 50%); the sign is right in 3, 3 and 3 of 3 (mark 100%). That misses.", "SrTiO₃'s permittivity between ±1 MV/cm at room temperature, from a fit that is probably extrapolated, and which of two directions in rutile a field lowers more, in r²SCAN+rVV10, PBEsol and the LDA: 1 value is off by 39%, 54% and 17%, or with signs 39%, 54% and 17% (mark 30%); the sign is right in 1, 1 and 1 of 1 (mark 100%). That misses.", "Undoped oxides' soft modes at room temperature, in r²SCAN+rVV10, PBEsol and the LDA: 11 values are off by a mean 17%, 27% and 15%, or with signs −14%, −27% and −9% (mark 15%). That misses.", "Lattice constants from rutile to RuO₂, IrO₂ and SnO₂, in r²SCAN+rVV10, PBEsol and the LDA: 6 changes are off by 10%, 17% and 16% of their mean size (mark 20%); the sign is right in 6, 6 and 6 of 6 (mark 100%). That passes.", "Undoped oxides' lattice constants at room temperature, in r²SCAN+rVV10, PBEsol and the LDA: 12 values are off by a mean 0.2%, 0.3% and 1.2%, or with signs −0.2%, −0.3% and −1.2% (mark 0.5%). That passes.", "Undoped oxides' optical permittivity, which for the first method is PBEsol's on its structure, in r²SCAN+rVV10, PBEsol and the LDA: 7 values are off by a mean 15%, 16% and 15%, or with signs 15%, 16% and 15% (mark 10%). That misses.", "Undoped oxides' gaps, mostly optical ones, in HSE06, the dielectric-dependent hybrid, r²SCAN+rVV10, PBEsol and the LDA: 18 values are off by a mean 8%, 6%, 29%, 42% and 40%, or with signs −2.6%, 3.0%, −29%, −42% and −40% (mark 10%); 11 changes are off by 38%, 20%, 38%, 48% and 43% of their mean size (mark 50%); the sign is right in 10, 11, 10, 9 and 10 of 11 (mark 80%). That passes.", "A ferroelectric cell's permittivity is that of one frozen domain. So a dopant or strain that makes it more polar can lower it here, and yet raise it at room temperature, by bringing the Curie point nearer. No such permittivity has a check against measurements.", "A finer k-mesh moved a soft mode's force constant by up to 0.1 eV/Å² in rutile, anatase and SrTiO₃, which is about 3% of a permittivity of 100, and 30% of one of 1,000. Equivalent axes can differ by as much. Four cases were repeated whole on finer meshes, which moved their gaps by under 1%.", "In the first 63 repeats in Quantum ESPRESSO, with other potentials, PBEsol's 1/ε differed by a median 3%. Soft crystals differed more: KTaO₃'s permittivity was about 330 here and 2,500 there, and BaO's 109 and 75.", "A doped cell is one arrangement, and not an average over them. So the arrangement, and the cell's shape, can decide the sign of a change, and of a trend with the share.", "The learned potential slightly favours polar forms. Of the first 135 cells that were searched again from another seed, two ended lower, by 1 and 4 meV per formula unit. "], "doubts": ["Some of these results are doubtful; see the notes after them."], "static_permittivity_normal_to_the_film": {"r²SCAN+rVV10": 65.0, "PBEsol": 73.1, "LDA": 62.3}, "static_permittivity_along_a_b_c": {"r²SCAN+rVV10": [62.1, 43.7, 25.6], "PBEsol": [69.7, 46.2, 27.1], "LDA": [60.7, 39.6, 24.3]}, "mean_static_permittivity": {"r²SCAN+rVV10": 43.8, "PBEsol": 47.7, "LDA": 41.5}, "principal_static_permittivities": {"r²SCAN+rVV10": [22.4, 43.7, 65.3], "PBEsol": [23.4, 46.2, 73.5], "LDA": [22.1, 39.6, 62.9]}, "optical_permittivity_along_a_b_c": {"PBEsol on the r²SCAN+rVV10 structure": [6.3, 6.68, 5.87], "PBEsol": [6.29, 6.66, 5.87], "LDA": [6.35, 6.69, 5.89]}, "normal to the film": {"static_permittivity's_numerical_range": {"r²SCAN+rVV10": [63.6, 66.5], "PBEsol": [71.2, 75.2], "LDA": [60.8, 63.9]}, "permittivity_between_fields_of_±1_MV_per_cm": {"r²SCAN+rVV10": 68.3, "PBEsol": 82.5, "LDA": 62.8}, "polarisation_gained_in_each_field_uC_per_cm2": {"r²SCAN+rVV10": [5.36, 6.56], "PBEsol": [5.88, 8.55], "LDA": [5.03, 5.9]}, "energy_stored_in_each_field_J_per_cm3": {"r²SCAN+rVV10": [2.63, 3.46], "PBEsol": [2.87, 4.73], "LDA": [2.46, 3.02]}}, "soft_mode_along_a_b_c_per_cm": {"r²SCAN+rVV10": [227, 143, 310], "PBEsol": [106, 136, 300], "LDA": [105, 269, 312]}, "its_share_of_the_ions'_permittivity": {"r²SCAN+rVV10": [0.33, 0.14, 0.31], "PBEsol": [0.11, 0.14, 0.29], "LDA": [0.12, 0.48, 0.23]}, "the_cell's_lowest_and_highest_optical_vibration_per_cm": {"PBEsol": [56, 844]}, "gap_eV": {"r²SCAN+rVV10": 2.62, "PBEsol": 2.23, "LDA": 2.21, "HSE06": 3.77, "dielectric-dependent hybrid": 3.67}, "dielectric-dependent_hybrid's_share_of_exact_exchange": 0.159, "space_group": {"r²SCAN+rVV10": "Cm, whose arrangement is itself polar", "PBEsol": "Cm, whose arrangement is itself polar", "LDA": "Cm, whose arrangement is itself polar"}, "a_b_c_A": {"r²SCAN+rVV10": [3.843, 3.725, 9.636], "PBEsol": [3.838, 3.72, 9.656], "LDA": [3.805, 3.693, 9.582]}, "angles_deg": {"r²SCAN+rVV10": [90.0, 87.4, 90.0], "PBEsol": [90.0, 87.4, 90.0], "LDA": [90.0, 87.2, 90.0]}, "volume_per_formula_unit_A3": {"r²SCAN+rVV10": 34.46, "PBEsol": 34.43, "LDA": 33.62}, "mean_polar_shift_of_Ti_along_a_b_c_A": {"r²SCAN+rVV10": [0.022, 0.0, -0.002], "PBEsol": [0.024, 0.0, -0.001], "LDA": [0.023, 0.0, -0.001]}, "polarisation_of_the_ions'_shifts_by_formal_charges_uC_per_cm2": {"r²SCAN+rVV10": 1.8, "PBEsol": 2.0, "LDA": 1.6}, "as_a_film": {"normal_along_a_b_c": [0.93, 0.0, 0.35], "mean_stress_in_the_plane_GPa": {"r²SCAN+rVV10": -5.1, "PBEsol": -4.7, "LDA": -4.9}, "energy_over_the_stress-free_cell_meV_per_formula_unit": {"r²SCAN+rVV10": 23.0, "PBEsol": 21.6, "LDA": 21.8}}, "what_explains_them_in_r²SCAN+rVV10": {"by_element": {"Ti": {"mean_bond_A": 1.937, "shortest_bond_A": 1.868, "coordination": 5.9, "largest_shift_A": 0.14, "mean_PBEsol_born_charge_along_a_b_c_e": [6.19, 6.66, 5.48]}, "Zr": {"mean_bond_A": 2.052, "shortest_bond_A": 2.014, "coordination": 5.9, "largest_shift_A": 0.09, "mean_PBEsol_born_charge_along_a_b_c_e": [5.77, 6.01, 5.76]}, "O": {"largest_shift_A": 0.2, "mean_PBEsol_born_charge_along_a_b_c_e": [-3.07, -3.29, -2.76]}}, "framework's_bonds": {"ideal": 48, "lost": 0, "new": 0}, "valence_edge": {"over_the_mean_potential_at_the_oxygen_cores_eV": 122.28, "elements'_shares": {"O": 0.97}}, "conduction_edge": {"over_the_mean_potential_at_the_oxygen_cores_eV": 124.91, "elements'_shares": {"Ti": 0.97}}}, "changes": {"from": "anatase TiO₂ with 1 Zr for Ti in 8 formula units, as a (101) film at 0% biaxial strain", "1000 over the static permittivity normal to the film": {"r²SCAN+rVV10": 1.5, "PBEsol": 2.0, "LDA": -1.1, "methods_agree_on_the_sign": "no"}, "1000 over the mean static permittivity": {"r²SCAN+rVV10": 6.5, "PBEsol": 7.1, "LDA": 4.3, "methods_agree_on_the_sign": "yes"}, "the permittivity between fields of ±1 MV/cm normal to the film": {"r²SCAN+rVV10": 1.7, "PBEsol": 8.5, "LDA": 6.0, "methods_agree_on_the_sign": "too close to tell"}, "the gap, in eV": {"r²SCAN+rVV10": 0.08, "PBEsol": 0.08, "LDA": 0.09, "HSE06": 0.09, "dielectric-dependent hybrid": 0.11, "methods_agree_on_the_sign": "yes"}}, "r²SCAN+rVV10_structure": {"cell_A": [[3.841, 3.725, 0.129], [3.841, -3.725, 0.129], [-0.116, 0.0, -9.636]], "fractional_positions": {"Ti": "0.9899 0.4899 0.5045; 0.2583 0.2647 0.2401; 0.9936 0.9946 0.0029; 0.2561 0.7561 0.7557; 0.7605 0.2605 0.7544; 0.7647 0.7583 0.2401; 0.4946 0.4936 0.0029", "Zr": "0.4883 0.9883 0.5019", "O": "0.0229 0.5229 0.2853; 0.9996 0.4996 0.7131; 0.0018 0.0024 0.7956; 0.5165 0.0165 0.2828; 0.2496 0.2496 0.0392; 0.2191 0.2404 0.4468; 0.4988 0.9988 0.7199; 0.0062 0.0103 0.2034; 0.2329 0.7329 0.5525; 0.2452 0.7452 0.9612; 0.5024 0.5018 0.7956; 0.7493 0.2493 0.5518; 0.7496 0.7496 0.0392; 0.7404 0.7191 0.4468; 0.7493 0.2493 0.9610; 0.5103 0.5062 0.2034"}}, "notes_on_the_results": {"doubts": ["In r²SCAN+rVV10 and PBEsol the cell is polar, so its permittivity may be a frozen ferroelectric's, and far from that at room temperature."]}, "run_times": ["a search with the learned potential PET-MAD, 2 runs (24 atoms): 57 to 84 s each on 16 vCPUs (AMD EPYC).", "PBEsol relaxation in VASP, 4 runs (24 atoms): 118 to 190 s each on 16 vCPUs (AMD EPYC, Intel Xeon).", "PBEsol forces on displaced atoms in VASP, 5 runs (24 atoms): 636 to 1,147 s each on 16 vCPUs (AMD EPYC, Intel Xeon).", "r²SCAN+rVV10 relaxation in VASP, 2 runs (24 atoms): 534 to 858 s each on 16 vCPUs (AMD EPYC, Intel Xeon).", "PBEsol permittivity and Born charges by perturbation theory in VASP, 3 runs (24 atoms): 522 to 752 s each on 16 vCPUs (AMD EPYC).", "r²SCAN+rVV10 forces on displaced atoms in VASP, 6 runs (24 atoms): 604 to 1,061 s each on 16 vCPUs (AMD EPYC, Intel Xeon).", "r²SCAN+rVV10 relaxation under constant forces in VASP, 2 runs (24 atoms): 817 to 1,175 s each on 16 vCPUs (AMD EPYC).", "r²SCAN+rVV10 levels on a fine mesh in VASP (24 atoms): 582 s on 16 vCPUs (AMD EPYC).", "PBEsol relaxation under constant forces in VASP, 2 runs (24 atoms): 225 to 291 s each on 16 vCPUs (AMD EPYC).", "PBEsol levels on a fine mesh in VASP, 3 runs (24 atoms): 174 to 350 s each on 16 vCPUs (AMD EPYC, Intel Xeon).", "LDA relaxation in VASP, 2 runs (24 atoms): 184 to 192 s each on 16 vCPUs (AMD EPYC).", "LDA forces on displaced atoms in VASP, 3 runs (24 atoms): 106 to 812 s each on 16 vCPUs (AMD EPYC).", "LDA permittivity and Born charges by perturbation theory in VASP (24 atoms): 523 s on 16 vCPUs (AMD EPYC).", "LDA relaxation under constant forces in VASP, 2 runs (24 atoms): 214 to 234 s each on 16 vCPUs (AMD EPYC).", "LDA levels on a fine mesh in VASP (24 atoms): 171 s on 16 vCPUs (Intel Xeon).", "HSE06 single point in VASP, 2 runs (24 atoms): 576 to 811 s each on 32 vCPUs (AMD EPYC, Intel Xeon).", "dielectric-dependent hybrid single point in VASP (24 atoms): 546 s on 32 vCPUs (AMD EPYC)."]}